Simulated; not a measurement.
{"reaction": "NbCl5(NMe3) → NbCl5 + NMe3", "what": "Loss of NMe3 from pentachloro(trimethylamine)niobium as a neutral molecule, in the gas", "ligands": {"NMe3": "trimethylamine"}, "about": "Each species is calculated as one uncharged molecule in vacuum, in its lowest form found, whatever its form in a real solid, liquid or vapour. Molecules are chosen to fill series, and some have never been made.", "series": ["Loss of NMe3 from MCl5(NMe3) as a neutral molecule, in the gas", "Loss of L from NbCl5L as a neutral molecule, in the gas"], "method": {"program": "The DFT code, in Gaussian basis sets, with all electrons and scalar relativity (X2C).", "structures": "Shapes, conformers and spins were searched with the learned potential OrbMol-v2. The lowest few of each spin were then relaxed in PBE0-D3(BJ), which also gave the harmonic vibrations. That used x2c-TZVPPall on C and H, and the energies' basis on other atoms.", "energies": "Single points on those structures, each with a search for lower electronic states, in x2c-TZVPPall (quadruple zeta from K on) with added diffuse functions, and with no counterpoise correction. Open shells are unrestricted, and so is a singlet where that lowers it. Each species has the spin that is lowest in ωB97M-V, which is the main method. ωB97M(2) is a double hybrid.", "CCSD(T)": "On restricted Hartree–Fock orbitals, in x2c-TZVPPall, plus MP2's change on going to x2c-QZVPPall with added diffuse functions. Hf to Hg instead have cc-pwCVTZ-PP and cc-pwCVQZ-PP, with core potentials. The valence is correlated, with any shells just under it, and the rest is frozen. It isn't extrapolated to a complete basis.", "thermal_terms": "An ideal gas at 1 bar, of rigid rotors with PBE0-D3(BJ)'s unscaled harmonic vibrations. The entropy of modes under about 100 cm⁻¹ is damped by Grimme's formula. Only one conformer counts, so entropies and free energies of floppy molecules are rough. All the methods share these terms, and the spin–orbit shift.", "charges_and_bond_orders": "Intrinsic charges and spin populations come from the DFT code's own form of intrinsic atomic orbitals, and bond orders are Wiberg–Mayer indices in similar orbitals.", "spin_orbit_coupling": "Its shift is that of self-consistent two-component PBE0, in a triple-zeta basis with spin–orbit core potentials on heavy atoms. A light degenerate radical has its first-order lowering instead, and a free F, Cl or Br atom has its hydride's shift plus that lowering (an atom's from the DFT code's built-in PBE atom)."}, "check_against_measurements": "This reaction counts as unchecked, as the check had too few cases like it. On 25 measured binding enthalpies of neutral ligands (mostly CO on transition metals, and amines and ethers on group 13), ωB97M-V is off by a mean of 13 kJ/mol (12%), and misses the marks that were set beforehand.", "check_of_the_search": "Of 139 random reactions that were searched again, with 2.5 times the effort and other random starts, 0 of 263 species and 2 of 32 saddles came out over 4 kJ/mol lower. The largest fall in a barrier was 41 kJ/mol (13%). The reaction enthalpies moved by a mean of 0.1 kJ/mol (0.04%). That leaves out 1 whose repeat hadn't ended.", "products_less_reactants": {"enthalpy_at_298_K_kJ_per_mol": {"ωB97M-V": 93.4, "PBE0-D3(BJ)": 85.3, "r²SCAN-D4": 82.8, "ωB97M(2)": 100.5, "CCSD(T)": 102.2}, "agreement": "The 5 values agree on its sign. They span 19 kJ/mol, or 21% of ωB97M-V's.", "its_parts_kJ_per_mol": {"ωB97M-V electronic energy": 103.7, "spin–orbit shift": -0.1, "PBE0-D3(BJ) zero-point energy": -10.9, "heating to 298 K": 0.7}, "PBE0-D3(BJ)_entropy_at_298_K_J_per_mol_K": 157, "ωB97M-V_Gibbs_energy_at_1_bar_kJ_per_mol": {"298 K": 47, "500 K": 14, "700 K": -17}, "D3(BJ)_dispersion's_part_of_PBE0's_value_kJ_per_mol": 32.3}, "the_broken_bond_in_PBE0-D3(BJ)": {"ligand": "NMe3", "distances_Å": {"Nb–N": 2.528}, "bond_order": 0.29, "relaxed_force_constant_N_per_m": 55, "ligand's_intrinsic_charge_e": 0.19, "ligand's_Bader_charge_e": 0.12, "electronic_energy_to_part_the_unrelaxed_fragments_kJ_per_mol": 151, "their_relaxation_afterwards_kJ_per_mol": {"the rest": -46, "the ligand": -9}}, "ceilings_on_the_rate": {"method": "A rough ceiling, as no path was searched: the equilibrium constant, times the rate at which the two products would rejoin if every collision of hard spheres 5 Å across did so, and at most kT/h. A barrier to rejoining, a change of spin or the need to line up makes the real rate lower, perhaps by powers of ten. It's the forward rate alone, in the high-pressure limit, so a small molecule at a reactor's pressure can be far slower, and a surface far faster. The rates aren't checked against measurements, and an error of 10 kJ/mol changes one 8-fold at 300 °C. The methods share their entropies, whose error can be tenfold too, and isn't in the spread.", "200 °C": {"log10_of_the_rate_per_s": {"ωB97M-V": 7.7, "PBE0-D3(BJ)": 8.6, "r²SCAN-D4": 8.8, "ωB97M(2)": 6.9, "CCSD(T)": 6.7}, "spread_across_methods_in_powers_of_ten": 2.1, "in_ωB97M-V": {"set_by": "the products' parting", "ΔH_kJ_per_mol": 91, "log10_of_the_prefactor_of_exp(−ΔH/RT)_per_s": 17.7}}, "300 °C": {"log10_of_the_rate_per_s": {"ωB97M-V": 9.4, "PBE0-D3(BJ)": 10.2, "r²SCAN-D4": 10.4, "ωB97M(2)": 8.8, "CCSD(T)": 8.6}, "spread_across_methods_in_powers_of_ten": 1.8, "in_ωB97M-V": {"set_by": "the products' parting", "ΔH_kJ_per_mol": 89, "log10_of_the_prefactor_of_exp(−ΔH/RT)_per_s": 17.6}}, "400 °C": {"log10_of_the_rate_per_s": {"ωB97M-V": 10.6, "PBE0-D3(BJ)": 11.3, "r²SCAN-D4": 11.5, "ωB97M(2)": 10.1, "CCSD(T)": 10.0}, "spread_across_methods_in_powers_of_ten": 1.5, "in_ωB97M-V": {"set_by": "the products' parting", "ΔH_kJ_per_mol": 88, "log10_of_the_prefactor_of_exp(−ΔH/RT)_per_s": 17.5}}}, "species": [{"species": "NbCl5(NMe3)", "name": "pentachloro(trimethylamine)niobium", "formula": "C3H9Cl5NNb", "spin": "singlet", "starts_relaxed": {"by the learned potential": 40, "by DFT, until clearly higher": 1}, "in_PBE0-D3(BJ)": {"bonds_to_the_centre": [{"ligand": "Cl", "count": 4, "distances_Å": {"Nb–Cl": 2.322}, "bond_order": 0.92, "relaxed_force_constant_N_per_m": 197, "ligand's_intrinsic_charge_e": -0.32}, {"ligand": "Cl", "count": 1, "distances_Å": {"Nb–Cl": 2.264}, "bond_order": 1.08, "relaxed_force_constant_N_per_m": 250, "ligand's_intrinsic_charge_e": -0.22}, {"ligand": "NMe3", "count": 1, "distances_Å": {"Nb–N": 2.528}, "bond_order": 0.29, "relaxed_force_constant_N_per_m": 55, "ligand's_intrinsic_charge_e": 0.19}], "angles_degrees": {"Cl–Nb–Cl": [88, 90, 92, 95, 96, 168, 169], "Cl–Nb–N": [81, 83, 86, 88, 175]}, "centre's_charge_e": {"intrinsic": 1.31, "Bader": 2.49}, "dipole_moment_D": 4.64, "highest_filled_level_eV": -8.43, "orbital_gap_eV": 4.64, "zero_point_energy_kJ_per_mol": 344.6, "entropy_at_298_K_J_per_mol_K": 524, "strongest_harmonic_infrared_bands_[cm⁻¹,km/mol]": [[387, 401], [408, 138], [856, 45], [1516, 49], [3040, 102]], "atoms_Å": "Nb 0.000 0.000 0.000; Cl 2.080 0.959 -0.383; Cl 1.033 -2.076 -0.153; Cl -2.052 -1.086 -0.075; Cl 0.073 0.156 2.258; Cl -1.012 2.074 -0.299; C -1.626 0.213 -2.943; N -0.237 -0.035 -2.517; C 0.164 -1.337 -3.073; C 0.596 1.002 -3.148; H -2.274 -0.577 -2.578; H -1.970 1.166 -2.550; H -1.667 0.237 -4.037; H -0.445 -2.126 -2.638; H 1.209 -1.532 -2.846; H 0.025 -1.329 -4.159; H 0.344 1.978 -2.737; H 1.647 0.800 -2.964; H 0.413 1.007 -4.228"}}, {"species": "NbCl5", "name": "niobium pentachloride", "formula": "Cl5Nb", "spin": "singlet", "starts_relaxed": {"by the learned potential": 16, "by DFT, until clearly higher": 3}, "in_PBE0-D3(BJ)": {"bonds_to_the_centre": [{"ligand": "Cl", "count": 3, "distances_Å": {"Nb–Cl": 2.263}, "bond_order": 1.06, "relaxed_force_constant_N_per_m": 229, "ligand's_intrinsic_charge_e": -0.23}, {"ligand": "Cl", "count": 2, "distances_Å": {"Nb–Cl": 2.312}, "bond_order": 0.95, "relaxed_force_constant_N_per_m": 216, "ligand's_intrinsic_charge_e": -0.3}], "angles_degrees": {"Cl–Nb–Cl": [90, 120, 180]}, "centre's_charge_e": {"intrinsic": 1.28, "Bader": 2.43}, "dipole_moment_D": 0.0, "highest_filled_level_eV": -9.15, "orbital_gap_eV": 4.86, "zero_point_energy_kJ_per_mol": 17.7, "entropy_at_298_K_J_per_mol_K": 394, "strongest_harmonic_infrared_bands_[cm⁻¹,km/mol]": [[146, 7], [176, 6], [404, 246], [438, 264]], "atoms_Å": "Nb 0.000 0.000 0.000; Cl -1.418 -1.744 0.259; Cl -1.399 1.328 1.274; Cl 1.399 -1.327 -1.276; Cl -0.253 1.413 -1.749; Cl 1.671 0.332 1.489"}}, {"species": "NMe3", "name": "trimethylamine", "formula": "C3H9N", "smiles": "CN(C)C", "spin": "singlet"}], "run_times": ["search over shapes, conformers and spins, with the learned potential OrbMol-v2, 3 runs (6 to 19 atoms): 18 to 125 s each on 4 vCPUs (AMD EPYC).", "PBE0-D3(BJ) relaxations and vibrations, in the DFT code (19 atoms): 481 s on 8 vCPUs (AMD EPYC).", "single points in four functionals, with PBE0's charges and bond orders, in the DFT code (19 atoms): 206 s on 8 vCPUs (AMD EPYC).", "PBE0-D3(BJ) relaxations and vibrations, in the DFT code, 2 runs (6 to 13 atoms): 19 to 376 s each on 4 vCPUs (AMD EPYC).", "single points in four functionals, with PBE0's charges and bond orders, in the DFT code, 2 runs (6 to 13 atoms): 40 to 69 s each on 4 vCPUs (AMD EPYC).", "PBE0 single points without and with spin–orbit coupling, in the DFT code (19 atoms): 56 s on 8 vCPUs (AMD EPYC).", "CCSD(T) in a triple-zeta basis, and MP2 in a quadruple-zeta one, in the DFT code (19 atoms): 30 s on one H200.", "PBE0 single points without and with spin–orbit coupling, in the DFT code, 2 runs (6 to 13 atoms): 5 to 12 s each on 4 vCPUs (AMD EPYC).", "CCSD(T) in a triple-zeta basis, and MP2 in a quadruple-zeta one, in the DFT code (6 atoms): 39 s on 16 vCPUs (AMD EPYC).", "CCSD(T) in a triple-zeta basis, and MP2 in a quadruple-zeta one, in the DFT code (13 atoms): 22 s on 8 vCPUs (AMD EPYC).", "PBE0-D3(BJ) single points of the two unrelaxed fragments, in the DFT code (6 atoms): 16 s on 8 vCPUs (AMD EPYC)."]}